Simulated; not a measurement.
{"subject": "Diffusion of one V adatom on Co(10-10)", "series": ["Adatoms on Co(10-10), in which the adatom changes", "V adatoms on metals' hcp (10-10) faces, in which the substrate's metal changes"], "substrate": "The cell has Co₆₄ and one adatom, in 10.06 × 8.18 Å at 90°, and is 23.1 Å high. It was cut from the hcp crystal (a = 2.516 Å in RPBE, and r²SCAN+rVV10's c/a of 1.626), with close-packed rows along x, and its lowest 24 atoms are held. In RPBE the slab's moments of over 0.3 μB are all parallel. The clean slab was relaxed in each semilocal method, also from one random shake, which found nothing lower by over 0.02 eV. No other reconstruction was tried, whatever the real face does.", "method": {"RPBE": "Plane-wave PAW in the DFT code, with a cutoff of 420 eV (the middle of a smooth one), 3 × 4 k-points shifted off Γ, Gaussian smearing of 0.15 eV extrapolated to zero, and a dipole correction. Spin is collinear, with a free moment. Each site and saddle is converged to 0.03 eV/Å on DFT's own forces, and each saddle's DFT curvature along its path is negative or nearly zero, unless a doubt says otherwise. Forces had an SCF tolerance of 1e-6 eV an atom, which is looser than the default. Each energy had the default, and the program's search for lower electronic states. In a magnetic slab that search keeps the order of the slab's moments.", "r²SCAN+rVV10": "Converged in the same way at its own lattice constant (-2.1%), with a cutoff of 510 eV. RPBE's points didn't give its barriers, so it had a search of its own, from those paths.", "search": "The learned potential PET-OMat-S v1.0.0, corrected to this case's 35 RPBE points, proposed the structures. From 8 unlike places it found 2 sites and traced 4 paths between sites, and 6 exchanges with one surface atom, of which DFT followed the lowest if it came within about 0.6 eV of the hops. Every energy here is DFT's, but which sites a saddle joins, and the stability of each point in other directions, rest on that corrected potential.", "left_out": "The energies have no zero-point or thermal part, and no spin–orbit coupling. The cell is neutral, and the surface has no defects but those named."}, "known_errors": ["Against 87 measured barriers on flat faces, mostly of metals, r²SCAN+rVV10's median error is 26% (0.08 eV), more often too high than too low, which misses our mark of 20%. Between cases that share an adatom or a substrate and differ by over 0.1 eV, it has the right order in 169 of 186 pairs, with a mean error of 47% of the mean difference. The measurements have errors too, and those of different laboratories sometimes differ severalfold. On the 67 that all three have, the median errors are 25% in r²SCAN+rVV10, 26% in PBEsol and 19% in RPBE.", "Against 26 measured adsorption energies of metal atoms, nearly all on metals, r²SCAN+rVV10's median error is 26% (0.53 eV; always guessing the measured median gives 15%), and it binds too strongly in 21. That misses our mark of 10%.", "A harder search from other starts, begun on another potential, was made for 24 random cases of this sort. It changed none of 31 barriers by over 0.03 eV, and 2 more had a value in only one of the searches. Rearranged structures are only met by chance, and it met one over 0.1 eV below the usual search's lowest in 1 of those cases. In one its lowest site was 1.6 eV (20%) higher.", "In 15 random cases on flat metals, two more layers with a finer k-mesh and more vacuum changed barriers by a mean of 0.01 eV (2% of their mean size) and at most 0.03 eV, and adsorption energies by a mean of 0.04 eV (1% or less of their mean size) and at most 0.14 eV. In 1 case the larger cell gave no barrier. In one more the two cells' lowest sites were unlike structures, 2.8 eV apart.", "In 11 random cases on flat metals, a wider cell changed barriers by a mean of 0.01 eV (3% of their mean size) and at most 0.07 eV, and adsorption energies by a mean of 0.04 eV (1% of their mean size) and at most 0.11 eV. In one more the two cells' lowest sites were unlike structures, 1.1 eV apart."], "meanings": "An adsorption energy is from the clean slab and the free atom, and is negative where the atom binds. A barrier for hopping is the highest saddle on the lowest route that was found from the adatom's lowest site to a copy of it, less that site's energy. A structure counts as rearranged, and not as a site, if an atom of the slab has left its place, or if the adatom lies over 2 Å below where it would touch the slab from above (by covalent radii). In an exchange the adatom takes a surface atom's place, and that atom becomes the adatom. Its barrier also counts from the lowest site.", "doubts": ["Some of these results are doubtful; see the notes after them."], "energies_eV": {"barrier for hopping, in the easiest direction": {"RPBE": 0.134, "r²SCAN+rVV10": 0.031}, "barrier for hopping, in any other direction": {"RPBE": 0.888, "r²SCAN+rVV10": 0.891}, "barrier for exchange with a surface atom": {"RPBE": 0.949, "r²SCAN+rVV10": 0.901}, "adsorption energy": {"RPBE": -4.249, "r²SCAN+rVV10": -4.33}}, "rates_per_second": {"about": "At 25, 100, 250 and 400 °C, for crossing one copy of that saddle from the site that its barrier counts from, by transition-state theory with no tunnelling or recrossing. Every method takes RPBE's prefactors, which treat the adatom alone, on a held slab, as a quantum harmonic oscillator. The prefactors haven't been checked against measurements, and an error of 0.1 eV in a barrier changes a rate 49-fold at 25 °C and 5.6-fold at 400 °C.", "hopping, in the easiest direction": {"prefactor": "3.7e12, 3.7e12, 3.6e12, 3.6e12 (from vibrations of 2.4, 2.6 and 5.4 THz at the site, and 1.7 and 5.6 THz across the saddle)", "note": "The barrier is under 3 kT from 25 °C in r²SCAN+rVV10, and from 250 °C in RPBE. The motion is then no longer by separate hops, and the rate is only a scale.", "RPBE": "2.0e10, 5.7e10, 1.9e11, 3.6e11", "r²SCAN+rVV10": "1.1e12, 1.4e12, 1.8e12, 2.1e12"}, "hopping, in any other direction": {"prefactor": "2.2e12, 2.2e12, 2.2e12, 2.2e12 (from vibrations of 2.4, 2.6 and 5.4 THz at the site, and 3.1 and 5.3 THz across the saddle)", "RPBE": "2.1e-3, 2.2e0, 6.1e3, 4.9e5", "r²SCAN+rVV10": "1.9e-3, 2.0e0, 5.7e3, 4.6e5"}, "exchange with a surface atom": {"prefactor": "3.7e12, 3.7e12, 3.6e12, 3.6e12 (assumed to be that for hopping in the easiest direction, so these rates may be tenfold off or more)", "RPBE": "3.3e-4, 5.6e-1, 2.6e3, 2.9e5", "r²SCAN+rVV10": "2.2e-3, 2.5e0, 7.6e3, 6.5e5"}}, "routes_in_RPBE": {"barrier for hopping, in the easiest direction": "The route runs along the close-packed rows. On the corrected potential the route has 2 moves, of 1.4 and 1.2 Å, and advances by (2.5, 0.0) Å.", "barrier for hopping, in any other direction": "The route runs across the close-packed rows. On the corrected potential the route has 1 move, of 4.1 Å, and advances by (0.0, 4.1) Å.", "barrier for exchange with a surface atom": "On the corrected potential the Co atom that is pushed out ends 4.2 Å from where the adatom was, across the close-packed rows."}, "sites_and_saddles_in_RPBE": {"lowest site": {"place": "a long bridge, in the trough", "nearest_neighbours_A": "2 Co at 2.33, 2 Co at 2.41", "height_over_the_clean_slab's_outermost_atom_A": 1.29, "most_displaced_atom_of_the_slab": "Co, by 0.06 Å", "adatom's_Bader_charge_e": 0.69, "adatom's_Hirshfeld_moment_muB_along_the_top_layer's": -2.29, "change_in_the_work_function_eV": -0.64, "atoms_around_the_adatom_A": "V 0.00 0.00 0.00; Co -1.31 0.00 -1.92; Co 1.32 0.00 -1.92; Co 0.00 2.04 -1.28; Co 0.00 -2.04 -1.28; Co -2.49 2.04 -1.25; Co -2.49 -2.04 -1.25; Co 2.50 2.04 -1.25; Co 2.50 -2.04 -1.25; Co 0.00 0.00 -4.11; Co -1.27 2.04 -3.38; Co -1.27 -2.04 -3.38; Co 1.27 2.04 -3.38; Co 1.27 -2.04 -3.38"}, "saddle of the hop in the easiest direction": {"energy_over_the_lowest_site_eV": 0.134, "place": "0.2 Å from a hollow of the trough", "nearest_neighbours_A": "1 Co at 2.16, 2 Co at 2.58", "height_over_the_clean_slab's_outermost_atom_A": 1.32, "most_displaced_atom_of_the_slab": "Co, by 0.20 Å", "adatom's_Bader_charge_e": 0.69, "adatom's_Hirshfeld_moment_muB_along_the_top_layer's": -2.51, "change_in_the_work_function_eV": -0.57, "adatom's_rough_share_of_the_motion_along_the_path": 0.94, "atoms_around_the_adatom_A": "V 0.00 0.00 0.00; Co -0.24 0.00 -2.15; Co 1.01 -2.00 -1.27; Co 1.01 2.01 -1.27; Co -1.46 -2.00 -1.26; Co -1.46 2.00 -1.26; Co 2.28 0.00 -1.90; Co -2.74 0.00 -1.91; Co -0.23 -2.07 -3.42; Co -0.23 2.07 -3.42"}, "saddle of the hop in another direction": {"energy_over_the_lowest_site_eV": 0.888, "place": "a short bridge, on a row", "nearest_neighbours_A": "2 Co at 2.15", "height_over_the_clean_slab's_outermost_atom_A": 1.65, "most_displaced_atom_of_the_slab": "Co, by 0.08 Å", "adatom's_Bader_charge_e": 0.62, "adatom's_Hirshfeld_moment_muB_along_the_top_layer's": -2.52, "change_in_the_work_function_eV": -0.93, "adatom's_rough_share_of_the_motion_along_the_path": 0.93, "atoms_around_the_adatom_A": "V 0.00 0.00 0.00; Co -1.33 0.00 -1.69; Co 1.33 0.00 -1.69; Co 0.00 2.03 -2.20; Co 0.00 -2.04 -2.20; Co 0.00 0.00 -3.77; Co -2.53 2.05 -2.28; Co 2.53 2.05 -2.28; Co -2.53 -2.05 -2.28; Co 2.53 -2.05 -2.28; Co -3.77 0.00 -1.68; Co 3.77 0.00 -1.68"}, "saddle of the exchange": {"energy_over_the_lowest_site_eV": 0.949, "nearest_neighbours_A": "3 Co at 2.24", "height_over_the_clean_slab's_outermost_atom_A": 0.92, "most_displaced_atom_of_the_slab": "Co, by 1.25 Å, with its neighbours 1 V at 2.24, 2 Co at 2.30 Å", "adatom's_Bader_charge_e": 0.75, "adatom's_Hirshfeld_moment_muB_along_the_top_layer's": -1.99, "change_in_the_work_function_eV": -0.36, "adatom's_rough_share_of_the_motion_along_the_path": 0.3, "atoms_around_the_adatom_A": "V 0.00 0.00 0.00; Co 1.33 0.85 -1.58; Co -1.33 0.85 -1.58; Co 0.00 -2.23 -0.10; Co 2.40 -1.28 -0.84; Co -2.40 -1.28 -0.84; Co 0.00 2.82 -0.90; Co 1.24 -1.28 -2.95; Co -1.24 -1.28 -2.95; Co 0.00 0.75 -3.73; Co -2.51 2.81 -0.90; Co 2.51 2.81 -0.90; Co 1.33 -3.39 -1.58; Co -1.33 -3.39 -1.58; Co -3.78 0.74 -1.53; Co 3.78 0.74 -1.53"}, "end of the exchange": {"nearest_neighbours_A": "2 Co at 2.50, 2 Co at 2.53, 3 Co at 2.55, 2 Co at 2.57", "height_over_the_clean_slab's_outermost_atom_A": 0.11, "most_displaced_atom_of_the_slab": "Co, by 2.56 Å, with its neighbours 1 Co at 2.33, 2 Co at 2.34, 1 V at 2.55 Å", "place": "in the place of the atom that it pushed out", "adatom's_Bader_charge_e": 0.83, "adatom's_Hirshfeld_moment_muB_along_the_top_layer's": -1.95, "change_in_the_work_function_eV": -0.33, "atoms_around_the_adatom_A": "V 0.00 0.00 0.00; Co 1.29 2.01 -0.73; Co -1.29 2.01 -0.73; Co 1.26 -0.05 -2.19; Co -1.26 -0.05 -2.19; Co 2.54 -0.04 -0.09; Co -2.55 -0.04 -0.09; Co -0.01 -2.24 1.20; Co 1.32 -2.09 -0.72; Co -1.32 -2.09 -0.72; Co 0.00 2.00 -2.88; Co 0.00 -2.08 -2.90; Co 0.00 4.00 -0.11"}}, "in_the_other_searches": {"r²SCAN+rVV10": {"lowest site": {"place": "a hollow of the trough", "nearest_neighbours_A": "1 Co at 2.23, 4 Co at 2.63", "size_of_the_adatom's_moment_muB": 2.92}, "saddle of the easiest hop": {"place": "0.4 Å from a hollow of the trough", "nearest_neighbours_A": "1 Co at 2.25, 2 Co at 2.50", "size_of_the_adatom's_moment_muB": 2.87}}}, "clean_surface": {"work_function_eV": {"RPBE": 4.54, "r²SCAN+rVV10": 4.82}, "top_layer's_d_band_centre_from_the_Fermi_level_eV": {"RPBE": {"Co": -1.37}}, "largest_Hirshfeld_moment_of_an_atom_muB": {"RPBE": 1.88, "r²SCAN+rVV10": 1.96}}, "free_atom": {"moment_muB": {"RPBE": 5.0, "r²SCAN+rVV10": 5.0}, "note": "Each is that method's lowest state, while the real atom has 3 unpaired electrons (by ASE's table)."}, "notes_on_the_results": {"doubts": ["The separate search in r²SCAN+rVV10 gave a lower barrier for hopping in the easiest direction. Its saddle isn't quite RPBE's, so the difference may be a missed path's, and not the functional's."]}, "run_times": ["r²SCAN+rVV10 relaxation of a bulk metal in the DFT code (2 atoms): 14 s on 8 vCPUs (AMD EPYC).", "r²SCAN+rVV10 relaxation of a clean slab (64 atoms): 392 s on 16 vCPUs (AMD EPYC).", "RPBE relaxation of a bulk metal in the DFT code (2 atoms): 13 s on 8 vCPUs (AMD EPYC).", "RPBE relaxation of a clean slab, 2 runs (64 atoms): 38 to 169 s each on 16 vCPUs (AMD EPYC).", "search for sites and paths on the learned potential PET-OMat-S v1.0.0 (65 atoms): 140 s on 8 vCPUs (AMD EPYC).", "RPBE single points that steer the search in the DFT code, 4 runs (65 atoms): 17 to 32 s each on one H100.", "search for sites and paths on the learned potential PET-OMat-S v1.0.0, corrected to the DFT points so far, 7 runs (65 atoms): 192 to 538 s each on 8 vCPUs (AMD EPYC, Intel Xeon).", "RPBE points that settle a minimum, and its search for lower states, in the DFT code, 3 runs (65 atoms): 30 to 51 s each on one H100.", "RPBE points that settle a saddle, and its search for lower states, in the DFT code, 3 runs (65 atoms): 50 to 92 s each on one H100.", "RPBE single point of a clean slab, with the search for lower states, in the DFT code (64 atoms): 175 s on 16 vCPUs (AMD EPYC).", "RPBE states of a free atom in the DFT code (1 atoms): 31 s on 8 vCPUs (AMD EPYC).", "RPBE single points for the adatom's vibrations in the DFT code, 3 runs (65 atoms): 27 to 35 s each on one H100.", "r²SCAN+rVV10 single point of a clean slab, with the search for lower states, in the DFT code (64 atoms): 408 s on 16 vCPUs (AMD EPYC).", "r²SCAN+rVV10 states of a free atom in the DFT code (1 atoms): 96 s on 8 vCPUs (AMD EPYC).", "r²SCAN+rVV10 points that settle a minimum, and its search for lower states, in the DFT code, 4 runs (65 atoms): 50 to 71 s each on one H100.", "r²SCAN+rVV10 points that settle a saddle, and its search for lower states, in the DFT code, 5 runs (65 atoms): 65 to 204 s each on one H100.", "r²SCAN+rVV10 single points that steer the search in the DFT code (65 atoms): 33 s on one H100."]}